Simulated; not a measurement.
{"formula": "TlNbF6", "space_group": "Fm-3m", "property": "effective masses", "method": {"name": "r²SCAN without spin–orbit coupling or phonons, as the bare bands' conductivity masses, averaged over each edge's carriers at 300 K", "program": "The DFT code and BoltzTraP2 26.3.1"}, "notes": ["The distance to the next band is the least at one k-point, among the states within 0.1 eV of the edge.", "A density-of-states mass gives the effective density of states at 300 K, and can lie under the conductivity mass where a band isn't parabolic.", "Spin–orbit coupling on its heavy atoms can change the masses markedly.", "Values are capped at 50 mₑ. A heavier mass is only rough, and the interpolation's noise can make it far too light.", "The remaining notes are on the crystal's structure and ground state.", "The gap of a halide in r²SCAN is typically 25 to 35% too narrow, by our tests."], "caution": "Some of these results are doubtful; see the notes after them.", "structure": {"cell": {"a": 9.423}, "sites": [["Tl", "4a", 0, 0, 0], ["Nb", "4b", 0.5, 0.5, 0.5], ["F", "24e", 0.2978, 0, 0]], "relaxed_in": "r²SCAN", "starting_structure": "a calculated one from the Open Quantum Materials Database"}, "values": {"electron_mass_mₑ": "over 50", "electron_density_of_states_mass_mₑ": 38, "effective_density_of_conduction_states_at_300_K_per_cm3": 6e+21, "conduction_bottom_at": "L", "distance_to_the_next_conduction_band_eV": 0.0, "hole_mass_mₑ": 1.2, "hole_density_of_states_mass_mₑ": 2.8, "effective_density_of_valence_states_at_300_K_per_cm3": 1.2e+20, "valence_top_at": "L", "distance_to_the_next_valence_band_eV": 1.6}, "ground_state": {"method": "r²SCAN", "program": "dft", "energy_above_hull_meV_per_atom": 32, "magnetic_order": "none"}, "notes_on_the_results": {"notes": ["Electrons, whose edge lies at L: 59 mₑ in all directions. Their density-of-states mass, with all bands and valleys, is 38.4 mₑ. At the edge's own wavevector, the next band lies 0.05 eV higher. Among the states within 0.1 eV of the edge, that vertical distance falls to zero.", "The remaining notes are on the crystal's structure and ground state.", "The crystal lies 32 meV per atom above another structure of this formula, one from our own calculations in space group R-3."], "on_the_method": {"known_error": "We have no test on bands as narrow as its electrons', whose masses depend strongly on the functional, and whose real carriers often hop as small polarons, while in our tests the holes' masses of nine semiconductors were 13% off HSE06's."}}, "run_times": {"this_property": ["r²SCAN single point with band energies, 3 runs (8 atoms, 4×4×4 k-mesh): from 7 s (bands at 20 k-points) to 7 s (bands at 41 k-points) on 4 vCPUs (AMD EPYC), summing to 21 s.", "r²SCAN single point with band energies, 2 runs (8 atoms, 4×4×4 k-mesh, bands at 320 k-points): 8 s each on 16 vCPUs (AMD EPYC).", "BoltzTraP2, band interpolation and Boltzmann transport (8 atoms, 4 bands, 133 irreducible k-points): 4 s on 4 vCPUs (Intel Xeon).", "Together these used 5.9 vCPU-minutes."]}}